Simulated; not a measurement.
{"subject": "A step of wet etching: the Si–N bond of SiF₃–NHCH₃, attacked in water by water, helped by H₃PO₄, with 3 further water molecules", "context": "The cluster is a free molecule that stands for one site of SiCN, with no lattice to hold it. The etchant is met in hot phosphoric acid. Clusters and etchants are crossed systematically, so this needn't be a workable etch, and one step's rate isn't a film's etch rate.", "cluster_smiles": "C[NH:2][Si:1](F)(F)F", "etchant_smiles": "[OH2:3].OP(O)(O)=O", "numbered_atoms": "1 is the centre, 2 leaves it, and 3 or an atom like it attacks. Protons on N, O, S and halogens are free to move, so the names are of the starting forms.", "total_charge": 0, "method": {"search": "A learned potential (OrbMol-v2), with a correction for the solvent that we fitted to DFT, searched at random for the complexes, intermediates and saddles, with protons passing directly or by way of the other molecules. It kept only paths on which the named etchant breaks the named bond, though a water may bind the centre too, and which leave the cluster's other bonds whole. So an attack by another of the molecules, on another bond or on a capping group may be faster. Most of that search ran on a quicker network that we taught to copy the potential, which then refined the lowest. All structures are closed shells, so no path by way of radicals, or of the solid's own electrons and holes, was searched.", "structures_and_vibrations": "B3LYP-D4 in PySCF, in a C-PCM continuum of water with SMD's radii (but at least 2 Å for metals), then converged the lowest candidates, followed each saddle downhill to both its ends by relaxations in short steps, and gave the vibrations, by differences of its forces. Its basis is def2-SVP on H to F, and def2-TZVP on heavier atoms without the main groups' f functions, with diffuse functions on N, chalcogens and halogens. Every structure, vibration and energy here is from DFT or beyond. ", "energies": "Final energies are single points by PySCF, in the def2-TZVPD basis with density fitting, in SMD's continuum of water at 25 °C, with SMD18's radii for Br and I and at least 2 Å for each metal. Elements past Kr have def2's scalar-relativistic core potentials, and there is no other relativity, no spin–orbit coupling and no counterpoise correction. The second continuum is C-PCM, with 1.2 times the van der Waals radii (1.32 Å for H, and at least 2.4 Å for metals) and no surface tensions. The values in a vacuum are on the same structures. There most ions with two or more negative charges don't bind their last electrons, which only the basis holds in. CCSD(T) is a composite estimate of its basis limit in a vacuum, with ωB97M-V's solvation energy added: Hartree–Fock in quadruple zeta, MP2's correlation extrapolated from triple and quadruple zeta (both by PySCF), and Psi4's DLPNO-CCSD(T) less its local MP2 in triple zeta, with its normal cut-offs, but for a tight one on pairs and looser ones on triples. The bases are jun-cc-pV(n+d)Z for H, B to F and Al to Cl, cc-pwCVnZ for the d block, and aug-cc-pwCVnZ less its highest diffuse shell for the heavier p block, with core potentials from Cu on. The d block's outer cores and the heavier p block's d shells are correlated, and other cores are frozen. On 14 small reactions of ours, the local approximation was 0.014 eV (0.6% of their mean size) from canonical CCSD(T) on average, and at most 0.04 eV (3%), and bound every complex a little too weakly.", "charges_and_bond_orders": "Charges, Wiberg's bond orders (both in intrinsic atomic orbitals) and frontier levels are ωB97M-V's in SMD. Atoms are numbered by their lines in that point's own structure, and angles are in degrees.", "free_energies": "A free energy adds to each method's energy the zero-point and thermal terms of a rigid rotor and harmonic oscillator, with Grimme's free-rotor entropy for soft modes, at 1 mol/L. Each state is the lowest arrangement that was found for it, with no symmetry number or entropy of conformers, so values are for one bond. Changes of conformer and of hydrogen bonds, the moves of protons away from an intermediate's centre or within the reactants' and products' complexes, and a metal's uptake of water are all taken to be fast.", "barriers_and_rates": "The barrier is the largest rise in free energy along the path, from the separate reactants, their complex, or any intermediate that is reached before that rise's top. B3LYP-D4, with estimated thermal terms, judges which minima off the path are so reached. But where such a minimum seemed deep enough to raise the barrier, and its way in lay within about 30 kJ/mol of that top, ωB97M-V at 25 °C settles it for all methods. Every method's barrier is along the path that is lowest by ωB97M-V, which needn't be its own lowest. Rates are Eyring's, with no tunnelling or recrossing. The continuum is that of pure water at 25 °C at every temperature, which is a rough stand-in for a hot or concentrated bath, and its own entropy is counted in the energy. Bringing molecules together costs a gas's entropy here, so a barrier from the separate reactants probably grows too fast with temperature, by roughly 15 kJ/mol in 100 K, and these rates give no reliable activation energy."}, "known_errors": "These calculations missed their check against measurements, in every method. On 31 measured rates of molecules in water, ωB97M-V's barriers are 13 kJ/mol (17%) off on average, which is over a hundredfold in rate. It orders 49 of 53 clearly different pairs of molecules' rates rightly, but its differences are about as far off as the measured ones are large. Against 19 etch rates of Si, Ge and their compounds, each taken as one site's barrier, it's 27 kJ/mol (30%) off, and orders only 16 of 21 clear pairs rightly, so it doesn't predict selectivities. Its 22 activation energies are 30 kJ/mol (51%) too low on average. No molecule tested an oxidation, fluoride's attack on Si, or any bond of Si or Ge but Si–O, and nothing tested HfO₂, ZrO₂, a low-k film or any III–V compound but AlN. For Si–N bonds, ωB97M-V's barriers are 38 kJ/mol (40%) too low on average against six etch rates of silicon nitride, and they wrongly make it faster than silica in dilute HF. Water's own path also runs in such a bath, so a barrier above water's doesn't mean that this etchant slows the step. In our own tests, three new searches in place of the one, with an earlier and less thorough way of following them up, moved 102 barriers by 4 kJ/mol (6%) on average, 13 of them by over 10, and by at most 26. Converging and vibrating the structures again in a triple-zeta basis on every atom moved 21 smaller cases' barriers by 1.2 kJ/mol (1.4%) on average, and by at most 4. The forces leave out the grid's response. Adding it, on a finer grid, moved 34 structures' free energies by 0.3 kJ/mol on average (0.4% of a typical barrier), and by at most 3.", "separate_reactants": {"about": "The zero of every level is the cluster alone at 1 mol/L, and the etchant together with its waters at 1 mol/L, each in the continuum.", "cluster": {"centre": "Si3", "centre's_charge": 2.08, "centre's_neighbours": [{"atoms": "Si3–N2", "group": "NH(C), which leaves", "length_ang": 1.656, "bond_order": 0.89, "charge": -0.91, "hydrogen_bonds_accepted": 0}, {"atoms": "Si3–F4", "group": "F", "length_ang": 1.6, "bond_order": 0.64, "charge": -0.58, "hydrogen_bonds_accepted": 0, "angle_from_the_leaving_atom": 117}, {"atoms": "Si3–F5", "group": "F", "length_ang": 1.595, "bond_order": 0.65, "charge": -0.58, "hydrogen_bonds_accepted": 0, "angle_from_the_leaving_atom": 113}, {"atoms": "Si3–F6", "group": "F", "length_ang": 1.592, "bond_order": 0.65, "charge": -0.57, "hydrogen_bonds_accepted": 0, "angle_from_the_leaving_atom": 111}], "highest_filled_eV": -9.917, "lowest_empty_eV": 0.813}, "etchant_with_its_waters": {"molecules": "H₃PO₄ + 4 H₂O", "highest_filled_eV": -11.133}}, "mechanism": "associative: the centre takes a new group, and the bond breaks afterwards", "lowest_path_found": [{"point": "the reactants' complex", "molecules": "SiCH₄NF₃ + H₃PO₄ + 4 H₂O", "free_energy_at_25_C_kJ_per_mol": {"ωB97M-V": 29.7, "PBE0-D3(BJ)": 24.5, "r²SCAN-D4": 22.8, "LC-ωPBE-D3(BJ)": 30.0, "ωB97M-V in C-PCM": 29.6}, "energy_without_thermal_terms_by_ωB97M-V_kJ_per_mol": -28.8, "centre": "Si3", "centre's_charge": 2.07, "centre's_neighbours": [{"atoms": "Si3–N2", "group": "NH(C), which leaves", "length_ang": 1.67, "bond_order": 0.84, "charge": -0.9, "hydrogen_bonds_accepted": 1}, {"atoms": "Si3–F4", "group": "F", "length_ang": 1.594, "bond_order": 0.65, "charge": -0.57, "hydrogen_bonds_accepted": 0, "angle_from_the_leaving_atom": 111}, {"atoms": "Si3–F5", "group": "F", "length_ang": 1.589, "bond_order": 0.66, "charge": -0.57, "hydrogen_bonds_accepted": 0, "angle_from_the_leaving_atom": 110}, {"atoms": "Si3–F6", "group": "F", "length_ang": 1.596, "bond_order": 0.65, "charge": -0.57, "hydrogen_bonds_accepted": 0, "angle_from_the_leaving_atom": 118}]}, {"point": "held point 1", "what": "No lower saddle was found for this part, in which Si3–O12 forms. In its place this is the structure relaxed with Si3–O12 held apart, from which DFT falls to the bonded side when it's let go.", "force_left_on_that_bond_eV_per_ang": 0.04, "free_energy_at_25_C_kJ_per_mol": {"ωB97M-V": 28.1, "PBE0-D3(BJ)": 24.0, "r²SCAN-D4": 21.9, "LC-ωPBE-D3(BJ)": 28.8, "ωB97M-V in C-PCM": 29.4}, "energy_without_thermal_terms_by_ωB97M-V_kJ_per_mol": -27.9, "note": "By ωB97M-V, with the thermal terms, it lies under a neighbouring minimum, and so is no barrier from that side.", "centre": "Si3", "centre's_charge": 2.08, "centre's_neighbours": [{"atoms": "Si3–N2", "group": "NH(C), which leaves", "length_ang": 1.672, "bond_order": 0.84, "charge": -0.89, "hydrogen_bonds_accepted": 1}, {"atoms": "Si3–F4", "group": "F", "length_ang": 1.591, "bond_order": 0.66, "charge": -0.57, "hydrogen_bonds_accepted": 0, "angle_from_the_leaving_atom": 111}, {"atoms": "Si3–F5", "group": "F", "length_ang": 1.597, "bond_order": 0.65, "charge": -0.57, "hydrogen_bonds_accepted": 0, "angle_from_the_leaving_atom": 117}, {"atoms": "Si3–F6", "group": "F", "length_ang": 1.592, "bond_order": 0.66, "charge": -0.57, "hydrogen_bonds_accepted": 0, "angle_from_the_leaving_atom": 112}, {"atoms": "Si3–O12", "group": "O(P)", "length_ang": 3.369, "bond_order": 0, "charge": -1.04, "hydrogen_bonds_accepted": 2, "angle_from_the_leaving_atom": 60}]}, {"point": "intermediate 1", "what": "an adduct", "molecules": "SiCH₇PNO₄F₃ + 4 H₂O", "free_energy_at_25_C_kJ_per_mol": {"ωB97M-V": 6.9, "PBE0-D3(BJ)": 4.0, "r²SCAN-D4": -2.4, "LC-ωPBE-D3(BJ)": 2.8, "ωB97M-V in C-PCM": 9.4}, "energy_without_thermal_terms_by_ωB97M-V_kJ_per_mol": -52.2, "centre": "Si3", "centre's_charge": 1.94, "centre's_neighbours": [{"atoms": "Si3–N2", "group": "NH(C), which leaves", "length_ang": 1.697, "bond_order": 0.84, "charge": -0.87, "hydrogen_bonds_accepted": 0}, {"atoms": "Si3–F4", "group": "F", "length_ang": 1.724, "bond_order": 0.47, "charge": -0.62, "hydrogen_bonds_accepted": 1, "angle_from_the_leaving_atom": 91}, {"atoms": "Si3–F5", "group": "F", "length_ang": 1.639, "bond_order": 0.6, "charge": -0.6, "hydrogen_bonds_accepted": 0, "angle_from_the_leaving_atom": 127}, {"atoms": "Si3–F6", "group": "F", "length_ang": 1.71, "bond_order": 0.49, "charge": -0.62, "hydrogen_bonds_accepted": 1, "angle_from_the_leaving_atom": 93}, {"atoms": "Si3–O12", "group": "O(P)", "length_ang": 1.721, "bond_order": 0.56, "charge": -0.96, "hydrogen_bonds_accepted": 0, "angle_from_the_leaving_atom": 123}]}, {"point": "saddle 1", "what": "Between the two ends of its descents, H19 moves from O7 to N2 and H22 moves from O8 to O7.", "unstable_mode_per_cm": "429i", "that_mode_mostly_changes": ["O8–H22", "O7–H22"], "free_energy_at_25_C_kJ_per_mol": {"ωB97M-V": 21.9, "PBE0-D3(BJ)": 14.7, "r²SCAN-D4": 5.1, "LC-ωPBE-D3(BJ)": 15.5, "ωB97M-V in C-PCM": 32.7}, "energy_without_thermal_terms_by_ωB97M-V_kJ_per_mol": -41.6, "centre": "Si3", "centre's_charge": 1.95, "centre's_neighbours": [{"atoms": "Si3–N2", "group": "NH(C), which leaves", "length_ang": 1.741, "bond_order": 0.74, "charge": -0.83, "hydrogen_bonds_accepted": 1}, {"atoms": "Si3–F4", "group": "F", "length_ang": 1.647, "bond_order": 0.59, "charge": -0.58, "hydrogen_bonds_accepted": 1, "angle_from_the_leaving_atom": 128}, {"atoms": "Si3–F5", "group": "F", "length_ang": 1.707, "bond_order": 0.5, "charge": -0.62, "hydrogen_bonds_accepted": 1, "angle_from_the_leaving_atom": 92}, {"atoms": "Si3–F6", "group": "F", "length_ang": 1.713, "bond_order": 0.49, "charge": -0.61, "hydrogen_bonds_accepted": 1, "angle_from_the_leaving_atom": 90}, {"atoms": "Si3–O12", "group": "O(P)", "length_ang": 1.679, "bond_order": 0.63, "charge": -0.98, "hydrogen_bonds_accepted": 0, "angle_from_the_leaving_atom": 119}], "other_changing_bonds": [{"atoms": "N2–H19", "length_ang": 1.653, "bond_order": 0.17}, {"atoms": "O7–H19", "length_ang": 1.038, "bond_order": 0.65}, {"atoms": "O7–H22", "length_ang": 1.156, "bond_order": 0.47}, {"atoms": "O8–H22", "length_ang": 1.266, "bond_order": 0.36}]}, {"point": "intermediate 2", "what": "an adduct", "molecules": "SiCH₇PNO₄F₃ + 4 H₂O", "free_energy_at_25_C_kJ_per_mol": {"ωB97M-V": -48.6, "PBE0-D3(BJ)": -49.2, "r²SCAN-D4": -55.7, "LC-ωPBE-D3(BJ)": -52.2, "ωB97M-V in C-PCM": -44.4}, "energy_without_thermal_terms_by_ωB97M-V_kJ_per_mol": -122.7, "centre": "Si3", "centre's_charge": 2.02, "centre's_neighbours": [{"atoms": "Si3–N2", "group": "NH₂(C), which leaves", "length_ang": 1.929, "bond_order": 0.47, "charge": -0.64, "hydrogen_bonds_accepted": 0}, {"atoms": "Si3–F4", "group": "F", "length_ang": 1.63, "bond_order": 0.6, "charge": -0.59, "hydrogen_bonds_accepted": 0, "angle_from_the_leaving_atom": 86}, {"atoms": "Si3–F5", "group": "F", "length_ang": 1.662, "bond_order": 0.57, "charge": -0.62, "hydrogen_bonds_accepted": 0, "angle_from_the_leaving_atom": 177}, {"atoms": "Si3–F6", "group": "F", "length_ang": 1.624, "bond_order": 0.61, "charge": -0.59, "hydrogen_bonds_accepted": 0, "angle_from_the_leaving_atom": 88}, {"atoms": "Si3–O12", "group": "O(P)", "length_ang": 1.663, "bond_order": 0.64, "charge": -0.98, "hydrogen_bonds_accepted": 0, "angle_from_the_leaving_atom": 89}]}, {"point": "saddle 2", "what": "Between the two ends of its descents, Si3–O14 forms.", "unstable_mode_per_cm": "86i", "that_mode_mostly_changes": ["Si3–O14"], "free_energy_at_25_C_kJ_per_mol": {"ωB97M-V": -29.7, "PBE0-D3(BJ)": -23.0, "r²SCAN-D4": -31.6, "LC-ωPBE-D3(BJ)": -29.9, "ωB97M-V in C-PCM": -24.8}, "energy_without_thermal_terms_by_ωB97M-V_kJ_per_mol": -98.3, "centre": "Si3", "centre's_charge": 1.99, "centre's_neighbours": [{"atoms": "Si3–N2", "group": "NH₂(C), which leaves", "length_ang": 1.91, "bond_order": 0.48, "charge": -0.63, "hydrogen_bonds_accepted": 0}, {"atoms": "Si3–F4", "group": "F", "length_ang": 1.637, "bond_order": 0.59, "charge": -0.6, "hydrogen_bonds_accepted": 0, "angle_from_the_leaving_atom": 87}, {"atoms": "Si3–F5", "group": "F", "length_ang": 1.672, "bond_order": 0.55, "charge": -0.59, "hydrogen_bonds_accepted": 1, "angle_from_the_leaving_atom": 173}, {"atoms": "Si3–F6", "group": "F", "length_ang": 1.625, "bond_order": 0.59, "charge": -0.6, "hydrogen_bonds_accepted": 0, "angle_from_the_leaving_atom": 91}, {"atoms": "Si3–O12", "group": "O(P)", "length_ang": 1.68, "bond_order": 0.62, "charge": -0.98, "hydrogen_bonds_accepted": 0, "angle_from_the_leaving_atom": 86}, {"atoms": "Si3–O14", "group": "OH₂", "length_ang": 2.889, "bond_order": 0.07, "charge": -0.8, "hydrogen_bonds_accepted": 0, "angle_from_the_leaving_atom": 96}], "other_imaginary_modes_counted_as_real_per_cm": ["18i"]}, {"point": "intermediate 3", "what": "an adduct", "molecules": "SiCH₉PNO₅F₃ + 3 H₂O", "free_energy_at_25_C_kJ_per_mol": {"ωB97M-V": -67.3, "PBE0-D3(BJ)": -57.0, "r²SCAN-D4": -68.0, "LC-ωPBE-D3(BJ)": -68.6, "ωB97M-V in C-PCM": -58.0}, "energy_without_thermal_terms_by_ωB97M-V_kJ_per_mol": -150.2, "centre": "Si3", "centre's_charge": 1.94, "centre's_neighbours": [{"atoms": "Si3–N2", "group": "NH₂(C), which leaves", "length_ang": 1.922, "bond_order": 0.47, "charge": -0.62, "hydrogen_bonds_accepted": 0}, {"atoms": "Si3–F4", "group": "F", "length_ang": 1.694, "bond_order": 0.5, "charge": -0.61, "hydrogen_bonds_accepted": 1, "angle_from_the_leaving_atom": 92}, {"atoms": "Si3–F5", "group": "F", "length_ang": 1.679, "bond_order": 0.52, "charge": -0.64, "hydrogen_bonds_accepted": 0, "angle_from_the_leaving_atom": 89}, {"atoms": "Si3–F6", "group": "F", "length_ang": 1.678, "bond_order": 0.53, "charge": -0.64, "hydrogen_bonds_accepted": 0, "angle_from_the_leaving_atom": 92}, {"atoms": "Si3–O10", "group": "O(P)", "length_ang": 1.749, "bond_order": 0.53, "charge": -0.99, "hydrogen_bonds_accepted": 0, "angle_from_the_leaving_atom": 91}, {"atoms": "Si3–O13", "group": "OH₂", "length_ang": 1.868, "bond_order": 0.43, "charge": -0.68, "hydrogen_bonds_accepted": 0, "angle_from_the_leaving_atom": 179}]}, {"point": "saddle 3", "what": "Between the two ends of its descents, Si3–O10 breaks and H29 moves from O15 to O8.", "unstable_mode_per_cm": "57i", "that_mode_mostly_changes": ["Si3–O10"], "free_energy_at_25_C_kJ_per_mol": {"ωB97M-V": -17.3, "PBE0-D3(BJ)": -9.7, "r²SCAN-D4": -19.7, "LC-ωPBE-D3(BJ)": -16.9, "ωB97M-V in C-PCM": -13.0}, "energy_without_thermal_terms_by_ωB97M-V_kJ_per_mol": -83.6, "centre": "Si3", "centre's_charge": 1.98, "centre's_neighbours": [{"atoms": "Si3–N2", "group": "NH₂(C), which leaves", "length_ang": 1.926, "bond_order": 0.47, "charge": -0.62, "hydrogen_bonds_accepted": 0}, {"atoms": "Si3–F4", "group": "F", "length_ang": 1.63, "bond_order": 0.58, "charge": -0.61, "hydrogen_bonds_accepted": 0, "angle_from_the_leaving_atom": 96}, {"atoms": "Si3–F5", "group": "F", "length_ang": 1.653, "bond_order": 0.57, "charge": -0.61, "hydrogen_bonds_accepted": 0, "angle_from_the_leaving_atom": 86}, {"atoms": "Si3–F6", "group": "F", "length_ang": 1.667, "bond_order": 0.57, "charge": -0.62, "hydrogen_bonds_accepted": 0, "angle_from_the_leaving_atom": 166}, {"atoms": "Si3–O10", "group": "O(P)", "length_ang": 2.721, "bond_order": 0.09, "charge": -1.05, "hydrogen_bonds_accepted": 0, "angle_from_the_leaving_atom": 77}, {"atoms": "Si3–O15", "group": "OH", "length_ang": 1.687, "bond_order": 0.66, "charge": -0.88, "hydrogen_bonds_accepted": 1, "angle_from_the_leaving_atom": 87}], "other_changing_bonds": [{"atoms": "O8–H29", "length_ang": 1.025, "bond_order": 0.65}, {"atoms": "O15–H29", "length_ang": 1.541, "bond_order": 0.17}]}, {"point": "intermediate 4", "what": "an adduct", "molecules": "SiCH₆NOF₃ + H₃PO₄ + 3 H₂O", "free_energy_at_25_C_kJ_per_mol": {"ωB97M-V": -51.2, "PBE0-D3(BJ)": -52.2, "r²SCAN-D4": -57.7, "LC-ωPBE-D3(BJ)": -54.9, "ωB97M-V in C-PCM": -47.9}, "energy_without_thermal_terms_by_ωB97M-V_kJ_per_mol": -122.2, "centre": "Si3", "centre's_charge": 2.01, "centre's_neighbours": [{"atoms": "Si3–N2", "group": "NH₂(C), which leaves", "length_ang": 1.92, "bond_order": 0.47, "charge": -0.64, "hydrogen_bonds_accepted": 0}, {"atoms": "Si3–F4", "group": "F", "length_ang": 1.642, "bond_order": 0.57, "charge": -0.58, "hydrogen_bonds_accepted": 1, "angle_from_the_leaving_atom": 87}, {"atoms": "Si3–F5", "group": "F", "length_ang": 1.627, "bond_order": 0.61, "charge": -0.59, "hydrogen_bonds_accepted": 0, "angle_from_the_leaving_atom": 88}, {"atoms": "Si3–F6", "group": "F", "length_ang": 1.67, "bond_order": 0.56, "charge": -0.62, "hydrogen_bonds_accepted": 0, "angle_from_the_leaving_atom": 177}, {"atoms": "Si3–O15", "group": "OH", "length_ang": 1.661, "bond_order": 0.7, "charge": -0.87, "hydrogen_bonds_accepted": 1, "angle_from_the_leaving_atom": 89}], "imaginary_modes_counted_as_real_per_cm": ["23i"]}, {"point": "saddle 4", "what": "Between the two ends of its descents, Si3–N2 breaks.", "unstable_mode_per_cm": "131i", "that_mode_mostly_changes": ["N2–Si3"], "free_energy_at_25_C_kJ_per_mol": {"ωB97M-V": -5.5, "PBE0-D3(BJ)": -2.7, "r²SCAN-D4": -13.7, "LC-ωPBE-D3(BJ)": -1.4, "ωB97M-V in C-PCM": -7.5}, "energy_without_thermal_terms_by_ωB97M-V_kJ_per_mol": -59.7, "centre": "Si3", "centre's_charge": 2.09, "centre's_neighbours": [{"atoms": "Si3–N2", "group": "NH₂(C), which leaves", "length_ang": 2.825, "bond_order": 0.1, "charge": -0.68, "hydrogen_bonds_accepted": 1}, {"atoms": "Si3–F4", "group": "F", "length_ang": 1.592, "bond_order": 0.65, "charge": -0.57, "hydrogen_bonds_accepted": 0, "angle_from_the_leaving_atom": 73}, {"atoms": "Si3–F5", "group": "F", "length_ang": 1.604, "bond_order": 0.63, "charge": -0.58, "hydrogen_bonds_accepted": 0, "angle_from_the_leaving_atom": 174}, {"atoms": "Si3–F6", "group": "F", "length_ang": 1.592, "bond_order": 0.64, "charge": -0.57, "hydrogen_bonds_accepted": 0, "angle_from_the_leaving_atom": 76}, {"atoms": "Si3–O7", "group": "OH", "length_ang": 1.587, "bond_order": 0.84, "charge": -0.91, "hydrogen_bonds_accepted": 1, "angle_from_the_leaving_atom": 82}]}, {"point": "the products' complex", "molecules": "SiH₃O₂F₃ + H₂PO₄⁻ + CH₆N⁺ + 2 H₂O", "free_energy_at_25_C_kJ_per_mol": {"ωB97M-V": -71.8, "PBE0-D3(BJ)": -72.3, "r²SCAN-D4": -79.5, "LC-ωPBE-D3(BJ)": -75.2, "ωB97M-V in C-PCM": -65.3}, "energy_without_thermal_terms_by_ωB97M-V_kJ_per_mol": -148.1, "centre": "Si3", "centre's_charge": 2.04, "centre's_neighbours": [{"atoms": "Si3–N2", "group": "NH₃(C), which leaves", "length_ang": 4.349, "bond_order": 0, "charge": -0.47, "hydrogen_bonds_accepted": 0}, {"atoms": "Si3–F4", "group": "F", "length_ang": 1.626, "bond_order": 0.6, "charge": -0.6, "hydrogen_bonds_accepted": 0}, {"atoms": "Si3–F5", "group": "F", "length_ang": 1.626, "bond_order": 0.6, "charge": -0.6, "hydrogen_bonds_accepted": 0}, {"atoms": "Si3–F6", "group": "F", "length_ang": 1.672, "bond_order": 0.55, "charge": -0.63, "hydrogen_bonds_accepted": 0}, {"atoms": "Si3–O14", "group": "OH", "length_ang": 1.662, "bond_order": 0.7, "charge": -0.88, "hydrogen_bonds_accepted": 1}, {"atoms": "Si3–O15", "group": "OH₂", "length_ang": 1.824, "bond_order": 0.45, "charge": -0.73, "hydrogen_bonds_accepted": 0}]}], "barrier": {"at_25_C_kJ_per_mol": {"ωB97M-V": 61.8, "PBE0-D3(BJ)": 54.4, "r²SCAN-D4": 54.3, "LC-ωPBE-D3(BJ)": 67.2, "ωB97M-V in C-PCM": 50.5}, "range_over_the_methods_kJ_per_mol": 16.7, "that_range_as_percent_of_ωB97M-V's_barrier": 27, "by_ωB97M-V_it_runs": "from intermediate 3 to saddle 4", "its_parts_by_ωB97M-V_kJ_per_mol": {"energy_in_a_vacuum": 3.9, "the_continuum": 86.6, "zero_point_energy": -17.9, "thermal_enthalpy": 5.4, "minus_T_times_entropy": -16.3}, "the_same_rise_by_the_structures'_B3LYP-D4_kJ_per_mol": 65.7}, "rates": [{"celsius": 25, "barrier_by_ωB97M-V_kJ_per_mol": 61.8, "log10_of_the_rate_per_second_with_1_mol_per_L_of_etchant": {"ωB97M-V": 2.0, "PBE0-D3(BJ)": 3.3, "r²SCAN-D4": 3.3, "LC-ωPBE-D3(BJ)": 1.0, "ωB97M-V in C-PCM": 3.9}}, {"celsius": 80, "barrier_by_ωB97M-V_kJ_per_mol": 59.8, "log10_of_the_rate_per_second_with_1_mol_per_L_of_etchant": {"ωB97M-V": 4.0, "PBE0-D3(BJ)": 5.1, "r²SCAN-D4": 5.1, "LC-ωPBE-D3(BJ)": 3.2, "ωB97M-V in C-PCM": 5.7}}, {"celsius": 160, "barrier_by_ωB97M-V_kJ_per_mol": 57.2, "log10_of_the_rate_per_second_with_1_mol_per_L_of_etchant": {"ωB97M-V": 6.1, "PBE0-D3(BJ)": 7.0, "r²SCAN-D4": 7.0, "LC-ωPBE-D3(BJ)": 5.4, "ωB97M-V in C-PCM": 5.4}}], "other_minima": [{"point": "intermediate 5", "what": "an adduct", "molecules": "SiCH₈NO₂F₃ + H₃PO₄ + 2 H₂O", "free_energy_at_25_C_kJ_per_mol": {"ωB97M-V": -56.1, "PBE0-D3(BJ)": -49.7, "r²SCAN-D4": -62.9, "LC-ωPBE-D3(BJ)": -58.6, "ωB97M-V in C-PCM": -56.2}, "energy_without_thermal_terms_by_ωB97M-V_kJ_per_mol": -134.1, "centre": "Si3", "centre's_charge": 1.94, "centre's_neighbours": [{"atoms": "Si3–N2", "group": "NH₂(C), which leaves", "length_ang": 1.939, "bond_order": 0.45, "charge": -0.61, "hydrogen_bonds_accepted": 0}, {"atoms": "Si3–F4", "group": "F", "length_ang": 1.686, "bond_order": 0.52, "charge": -0.64, "hydrogen_bonds_accepted": 0, "angle_from_the_leaving_atom": 87}, {"atoms": "Si3–F5", "group": "F", "length_ang": 1.687, "bond_order": 0.52, "charge": -0.64, "hydrogen_bonds_accepted": 0, "angle_from_the_leaving_atom": 89}, {"atoms": "Si3–F6", "group": "F", "length_ang": 1.707, "bond_order": 0.48, "charge": -0.61, "hydrogen_bonds_accepted": 1, "angle_from_the_leaving_atom": 89}, {"atoms": "Si3–O7", "group": "OH", "length_ang": 1.737, "bond_order": 0.56, "charge": -0.85, "hydrogen_bonds_accepted": 1, "angle_from_the_leaving_atom": 95}, {"atoms": "Si3–O13", "group": "OH₂", "length_ang": 1.852, "bond_order": 0.45, "charge": -0.69, "hydrogen_bonds_accepted": 0, "angle_from_the_leaving_atom": 174}]}], "ways_into_side_wells": [{"from": "intermediate 2", "to": "an adduct", "point": "saddle 5", "what": "Between the two ends of its descents, Si3–O7 forms and H22 moves from O7 to O8.", "unstable_mode_per_cm": "90i", "that_mode_mostly_changes": ["Si3–O7"], "free_energy_at_25_C_kJ_per_mol": {"ωB97M-V": 27.1, "PBE0-D3(BJ)": 29.1, "r²SCAN-D4": 19.5, "LC-ωPBE-D3(BJ)": 24.2, "ωB97M-V in C-PCM": 48.5}, "energy_without_thermal_terms_by_ωB97M-V_kJ_per_mol": -49.2, "centre": "Si3", "centre's_charge": 1.99, "centre's_neighbours": [{"atoms": "Si3–N2", "group": "NH₂(C), which leaves", "length_ang": 1.857, "bond_order": 0.52, "charge": -0.64, "hydrogen_bonds_accepted": 0}, {"atoms": "Si3–F4", "group": "F", "length_ang": 1.636, "bond_order": 0.61, "charge": -0.59, "hydrogen_bonds_accepted": 0, "angle_from_the_leaving_atom": 105}, {"atoms": "Si3–F5", "group": "F", "length_ang": 1.667, "bond_order": 0.55, "charge": -0.63, "hydrogen_bonds_accepted": 0, "angle_from_the_leaving_atom": 93}, {"atoms": "Si3–F6", "group": "F", "length_ang": 1.701, "bond_order": 0.5, "charge": -0.59, "hydrogen_bonds_accepted": 1, "angle_from_the_leaving_atom": 90}, {"atoms": "Si3–O7", "group": "OH₂", "length_ang": 2.929, "bond_order": 0.07, "charge": -0.75, "hydrogen_bonds_accepted": 1, "angle_from_the_leaving_atom": 175}, {"atoms": "Si3–O12", "group": "O(P)", "length_ang": 1.659, "bond_order": 0.68, "charge": -0.98, "hydrogen_bonds_accepted": 0, "angle_from_the_leaving_atom": 107}]}, {"from": "intermediate 4", "to": "intermediate 5", "point": "saddle 6", "what": "Between the two ends of its descents, Si3–O13 forms.", "unstable_mode_per_cm": "78i", "that_mode_mostly_changes": ["Si3–O13"], "free_energy_at_25_C_kJ_per_mol": {"ωB97M-V": -24.4, "PBE0-D3(BJ)": -16.1, "r²SCAN-D4": -28.0, "LC-ωPBE-D3(BJ)": -21.0, "ωB97M-V in C-PCM": -21.3}, "energy_without_thermal_terms_by_ωB97M-V_kJ_per_mol": -101.7, "centre": "Si3", "centre's_charge": 1.99, "centre's_neighbours": [{"atoms": "Si3–N2", "group": "NH₂(C), which leaves", "length_ang": 1.922, "bond_order": 0.47, "charge": -0.63, "hydrogen_bonds_accepted": 0}, {"atoms": "Si3–F4", "group": "F", "length_ang": 1.645, "bond_order": 0.58, "charge": -0.6, "hydrogen_bonds_accepted": 0, "angle_from_the_leaving_atom": 85}, {"atoms": "Si3–F5", "group": "F", "length_ang": 1.626, "bond_order": 0.59, "charge": -0.6, "hydrogen_bonds_accepted": 0, "angle_from_the_leaving_atom": 94}, {"atoms": "Si3–F6", "group": "F", "length_ang": 1.68, "bond_order": 0.55, "charge": -0.61, "hydrogen_bonds_accepted": 1, "angle_from_the_leaving_atom": 169}, {"atoms": "Si3–O13", "group": "OH₂", "length_ang": 2.966, "bond_order": 0.05, "charge": -0.8, "hydrogen_bonds_accepted": 0, "angle_from_the_leaving_atom": 72}, {"atoms": "Si3–O14", "group": "OH", "length_ang": 1.667, "bond_order": 0.69, "charge": -0.87, "hydrogen_bonds_accepted": 1, "angle_from_the_leaving_atom": 88}]}], "net_reaction": {"about": "That bond's reaction with the neutral reagent, between separate molecules in the continuum with no explicit water, each at 1 mol/L but for water, which is pure. Against eight measured equilibria, ωB97M-V's net reactions are 28 kJ/mol (109%) too favourable for the four in which HF replaces a borate's OH, and 6 (47%) off on average for the rest.", "smiles": "CN[Si](F)(F)F + O >> CN + O[Si](F)(F)F", "free_energy_at_25_C_kJ_per_mol": {"ωB97M-V": -38.4, "PBE0-D3(BJ)": -36.4, "r²SCAN-D4": -42.1, "LC-ωPBE-D3(BJ)": -33.9, "CCSD(T)": -40.1, "ωB97M-V in C-PCM": -38.9}, "energy_without_thermal_terms_by_ωB97M-V_kJ_per_mol": -28.3}, "other_saddles_or_held_points": {"about": "These are the structures' own B3LYP-D4 energies, with no thermal terms, above the reactants' complex. None is on the paths above.", "list": [{"between": ["the products' complex", "intermediate 5"], "is_a_saddle": true, "energy_kJ_per_mol": -5.0, "changing_bonds_ang": ["N–Si 3.34"]}, {"between": ["the reactants' complex", "intermediate 2"], "is_a_saddle": true, "energy_kJ_per_mol": 12.1, "changing_bonds_ang": ["Si–O 2.25"]}]}, "starts_in_the_search": 7893, "series": ["SiF₃ bound to N, in which what changes is the group that leaves", "SiF₃–NHCH₃ with each etchant"], "structures_ang": {"the separate cluster": ["C -0.523 1.224 -0.554", "N -0.213 -0.210 -0.536", "Si 0.523 -1.045 0.690", "F 2.079 -0.759 0.933", "F -0.122 -0.730 2.115", "F 0.427 -2.613 0.435", "H -1.557 1.390 -0.894", "H 0.160 1.780 -1.216", "H -0.431 1.644 0.458", "H -0.342 -0.680 -1.432"], "the reactants' complex": ["C -2.153 -0.126 -2.101", "N -1.129 -0.731 -1.228", "Si -0.519 -2.271 -1.442", "F -1.682 -3.360 -1.414", "F 0.501 -2.628 -0.277", "F 0.247 -2.577 -2.809", "O -2.065 -0.438 1.439", "O 0.454 -0.023 2.123", "P 0.990 1.247 1.351", "O 0.291 2.515 1.957", "O 2.462 1.412 1.829", "O 0.813 1.127 -0.128", "O -2.285 2.305 1.735", "O 2.580 -0.440 -1.503", "O 4.144 -0.146 0.690", "H -2.656 0.689 -1.561", "H -1.718 0.281 -3.028", "H -2.913 -0.874 -2.370", "H -0.445 -0.040 -0.879", "H -1.912 -0.682 0.493", "H -2.618 -1.136 1.822", "H -0.505 -0.260 1.927", "H -0.725 2.506 1.858", "H 3.148 0.774 1.396", "H -2.637 2.704 0.923", "H -2.366 1.331 1.605", "H 2.888 0.017 -2.300", "H 4.219 -0.996 1.151", "H 3.677 -0.346 -0.165", "H 1.916 0.165 -1.094"], "held point 1": ["C -0.983 -2.824 -0.116", "N -1.029 -1.419 -0.560", "Si -1.588 -0.907 -2.050", "F -2.842 -1.772 -2.507", "F -0.559 -0.982 -3.269", "F -2.050 0.616 -2.018", "O -2.151 0.176 1.520", "O 0.329 0.965 2.006", "P 0.922 1.676 0.724", "O 0.176 3.046 0.551", "O 2.356 2.119 1.140", "O 0.856 0.805 -0.485", "O -2.388 2.684 0.369", "O 2.742 -1.077 -1.008", "O 4.229 0.435 0.687", "H -0.929 -2.856 0.981", "H -1.896 -3.347 -0.428", "H -0.112 -3.359 -0.528", "H -0.218 -0.866 -0.254", "H -1.982 -0.485 0.806", "H -2.703 -0.264 2.186", "H -0.615 0.632 1.902", "H -0.835 2.957 0.444", "H 3.111 1.434 0.984", "H -2.646 2.549 -0.556", "H -2.461 1.792 0.783", "H 2.998 -1.012 -1.940", "H 4.460 -0.085 1.473", "H 3.802 -0.206 0.058", "H 2.008 -0.425 -0.893"], "intermediate 1": ["C -2.362 -0.835 -1.602", "N -0.946 -1.180 -1.566", "Si 0.426 -0.193 -1.720", "F 1.448 -1.510 -1.277", "F 1.344 -0.001 -3.064", "F -0.495 1.166 -2.196", "O -1.124 -1.249 1.895", "O -0.733 1.135 1.261", "P 0.662 1.580 0.770", "O 0.578 3.076 0.398", "O 1.744 1.517 1.859", "O 1.105 0.696 -0.412", "O -1.125 3.667 -1.381", "O 1.224 -2.427 1.228", "O 2.766 -0.647 2.527", "H -2.746 -0.507 -0.618", "H -2.552 -0.027 -2.319", "H -2.955 -1.708 -1.917", "H -1.829 -1.611 1.335", "H -0.779 -2.115 -1.208", "H -0.307 -1.763 1.661", "H -0.892 0.121 1.518", "H -0.143 3.363 -0.292", "H 2.261 -1.375 2.073", "H -1.105 2.798 -1.834", "H -2.027 3.759 -1.033", "H 1.350 -2.216 0.275", "H 1.354 -3.384 1.317", "H 2.180 0.583 2.123", "H 3.676 -0.711 2.196"], "saddle 1": ["C -2.859 -0.258 -2.210", "N -1.809 -0.877 -1.381", "Si -0.231 -0.205 -1.085", "F 0.973 0.088 -2.170", "F -0.801 1.383 -1.349", "F 0.407 -1.779 -0.865", "O -2.894 -0.613 1.063", "O -1.466 1.009 2.155", "P -0.059 1.229 1.613", "O 0.022 2.653 0.896", "O 1.047 1.175 2.621", "O 0.205 0.156 0.496", "O 3.292 1.224 -0.790", "O 2.402 -2.245 0.959", "O 3.140 0.137 1.560", "H -3.119 0.734 -1.819", "H -2.553 -0.144 -3.263", "H -3.760 -0.887 -2.178", "H -2.481 -0.789 0.127", "H -1.774 -1.884 -1.540", "H -2.864 -1.455 1.549", "H -2.220 0.152 1.607", "H -0.425 2.648 0.025", "H 2.340 0.573 2.038", "H 2.577 0.884 -1.358", "H 3.152 2.184 -0.757", "H 2.029 -2.724 1.715", "H 1.656 -2.127 0.330", "H 3.213 0.593 0.649", "H 2.861 -0.834 1.361"], "intermediate 2": ["C -2.123 0.332 -2.139", "N -1.656 -0.770 -1.258", "Si 0.213 -1.247 -1.312", "F -0.154 -2.386 -0.206", "F 1.795 -1.752 -1.355", "F 0.034 -1.535 -2.900", "O -2.078 0.315 1.458", "O 0.666 0.452 1.663", "P 1.150 1.091 0.401", "O 0.689 2.563 0.188", "O 2.696 1.189 0.273", "O 0.600 0.301 -0.846", "O -1.844 2.848 0.468", "O 1.797 -1.981 2.275", "O 3.982 -0.849 1.112", "H -3.190 0.520 -1.961", "H -1.551 1.239 -1.914", "H -1.969 0.053 -3.188", "H -1.895 -0.523 -0.281", "H -2.213 -1.607 -1.462", "H -2.600 0.061 2.234", "H -1.131 0.278 1.732", "H -0.328 2.713 0.272", "H 3.234 0.361 0.586", "H -2.289 2.903 -0.392", "H -2.089 1.961 0.834", "H 1.309 -1.136 2.126", "H 1.360 -2.615 1.685", "H 4.325 -1.387 0.382", "H 3.261 -1.391 1.528"], "saddle 2": ["C -2.285 -1.348 -0.559", "N -1.428 -0.490 -1.417", "Si 0.465 -0.739 -1.371", "F 0.233 -2.041 -2.335", "F 2.084 -1.133 -1.234", "F 0.695 0.530 -2.360", "O -1.865 2.313 -0.689", "O 1.741 -1.345 1.987", "P 1.177 -0.040 1.556", "O 0.148 0.511 2.587", "O 2.230 1.114 1.392", "O 0.394 -0.142 0.198", "O -1.162 2.606 1.941", "O 0.426 -3.094 0.302", "O 4.024 0.685 -0.440", "H -3.337 -1.060 -0.686", "H -2.158 -2.400 -0.845", "H -1.992 -1.214 0.488", "H -1.738 -0.592 -2.390", "H -1.614 0.501 -1.174", "H -2.762 2.625 -0.888", "H -1.285 2.863 -1.241", "H -0.380 1.355 2.324", "H 2.971 0.957 0.715", "H -1.977 2.687 2.461", "H -1.456 2.526 0.998", "H 0.908 -2.623 1.017", "H -0.453 -3.263 0.671", "H 3.556 -0.035 -0.905", "H 4.841 0.283 -0.104"], "intermediate 3": ["C 0.505 -2.368 2.058", "N 0.902 -0.984 2.423", "Si 0.003 0.509 1.611", "F -1.391 -0.410 1.325", "F 1.369 1.448 1.877", "F -0.640 0.984 3.086", "O -0.486 2.401 -1.696", "O 3.112 -0.402 -0.220", "P 1.870 0.133 -0.819", "O 0.577 0.031 0.029", "O 2.058 1.665 -1.194", "O 1.517 -0.633 -2.155", "O -0.836 1.990 0.840", "O -2.350 -1.340 -1.065", "O -0.932 0.021 -2.889", "H -0.523 -2.551 2.386", "H 1.182 -3.085 2.542", "H 0.567 -2.483 0.970", "H 1.901 -0.871 2.217", "H -0.771 1.625 -2.247", "H -0.847 3.202 -2.106", "H 0.834 -0.881 3.441", "H -2.165 -2.290 -1.104", "H 1.203 2.103 -1.453", "H -0.758 2.148 -0.160", "H -1.975 -1.043 -0.209", "H -1.760 2.143 1.100", "H -1.511 -0.512 -2.275", "H -1.258 -0.132 -3.789", "H 0.604 -0.418 -2.522"], "saddle 3": ["C -2.924 0.231 -1.041", "N -1.533 0.257 -0.520", "Si -0.802 1.951 0.036", "F -2.194 2.539 0.648", "F -0.939 2.386 -1.553", "F 0.161 3.286 0.294", "O 0.127 -2.797 -2.048", "O 1.516 -0.780 0.736", "P 2.116 -0.299 -0.644", "O 1.300 0.786 -1.241", "O 2.314 -1.586 -1.500", "O 3.588 0.228 -0.387", "O -0.717 -2.586 0.526", "O 1.428 2.482 3.093", "O -0.088 1.118 1.318", "H -3.169 -0.783 -1.382", "H -3.013 0.932 -1.879", "H -3.615 0.526 -0.242", "H -0.905 -0.098 -1.250", "H 0.251 -3.712 -2.343", "H 1.453 -2.098 -1.747", "H 1.245 3.435 3.128", "H -0.755 -3.377 1.085", "H 4.206 -0.410 0.011", "H -1.458 -0.428 0.240", "H -0.285 -2.854 -1.149", "H 0.108 -2.128 0.780", "H 1.274 2.170 3.999", "H 0.868 -0.069 1.088", "H 0.442 1.679 1.943"], "intermediate 4": ["C -1.913 1.268 -1.180", "N -1.619 0.940 0.240", "Si -0.782 2.281 1.329", "F -0.816 1.178 2.544", "F -2.105 3.206 1.125", "F -0.093 3.419 2.339", "O 0.697 -3.104 -2.846", "O 2.595 -1.045 1.104", "P 1.587 -1.098 -0.093", "O 0.174 -1.329 0.334", "O 2.216 -2.191 -1.004", "O 1.728 0.239 -0.927", "O -1.548 -2.505 -1.459", "O 1.811 0.189 3.241", "O 0.493 2.296 0.265", "H -2.474 0.444 -1.641", "H -0.971 1.414 -1.719", "H -2.511 2.186 -1.229", "H -1.029 0.086 0.269", "H 0.785 -4.065 -2.943", "H 1.623 -2.566 -1.762", "H 2.279 -0.541 1.931", "H -2.080 -1.812 -1.879", "H 1.257 1.023 -0.526", "H -2.495 0.669 0.699", "H -0.200 -2.956 -2.442", "H -1.004 -2.036 -0.782", "H 2.311 1.007 3.388", "H 1.199 2.928 0.473", "H 0.883 0.474 3.152"], "saddle 4": ["C 1.531 -3.025 -0.539", "N 0.914 -1.869 0.128", "Si -1.870 -2.214 0.461", "F -1.144 -3.249 1.429", "F -3.418 -2.587 0.655", "F -1.620 -2.635 -1.054", "O -1.790 -0.675 0.840", "O 1.077 3.390 0.892", "P 0.096 2.300 0.356", "O 0.497 2.091 -1.149", "O -1.273 3.059 0.420", "O 0.098 1.015 1.121", "O 3.616 2.949 0.621", "O 0.011 -0.229 -2.174", "O -3.374 1.550 0.363", "H 0.964 -3.935 -0.298", "H 2.585 -3.187 -0.249", "H 1.492 -2.885 -1.629", "H 1.464 -1.026 -0.054", "H -0.969 -0.077 0.923", "H -2.995 0.667 0.569", "H 2.068 3.194 0.777", "H 0.282 1.177 -1.547", "H 0.968 -1.989 1.141", "H 3.904 3.112 -0.292", "H 3.841 2.019 0.789", "H -0.880 -0.285 -2.553", "H 0.025 -0.876 -1.440", "H -2.112 2.477 0.407", "H -3.989 1.743 1.088"], "the products' complex": ["C 1.160 2.493 0.317", "N 0.148 2.386 -0.761", "Si 2.425 -1.309 -0.483", "F 2.983 -2.791 -0.856", "F 2.441 -0.141 -1.614", "F 3.926 -0.839 0.083", "O -0.484 -3.824 -0.181", "O -1.094 -0.181 -0.916", "P -1.876 -0.354 0.367", "O -2.966 0.619 0.678", "O -2.478 -1.855 0.278", "O -0.864 -0.383 1.596", "O -2.343 3.250 0.247", "O 1.667 -1.048 0.972", "O 0.832 -1.836 -1.198", "H 0.757 2.022 1.221", "H 1.370 3.553 0.506", "H 2.077 1.980 0.006", "H 0.058 -0.681 1.362", "H 0.481 2.799 -1.639", "H -1.253 -3.271 0.078", "H -0.120 -4.161 0.652", "H -0.122 1.397 -0.947", "H -3.104 -2.073 0.990", "H -2.643 2.319 0.407", "H -2.973 3.613 -0.394", "H 2.240 -0.721 1.684", "H -0.744 2.862 -0.487", "H 0.419 -2.680 -0.811", "H 0.078 -1.143 -1.158"], "intermediate 5": ["C -3.361 1.756 -0.211", "N -1.981 2.288 -0.326", "Si -0.484 1.306 0.420", "F 0.481 2.630 0.021", "F -0.838 1.967 1.931", "F -0.201 0.634 -1.123", "O -1.399 -0.122 0.795", "O 1.153 -2.064 1.457", "P 0.569 -2.899 0.369", "O 0.399 -4.383 0.892", "O -0.832 -2.393 -0.095", "O 1.472 -3.045 -0.901", "O 1.053 0.525 1.096", "O 1.982 -0.770 -1.963", "O 3.395 0.840 -0.141", "H -4.072 2.466 -0.653", "H -3.605 1.606 0.848", "H -3.425 0.796 -0.734", "H -1.777 2.452 -1.317", "H 3.643 1.725 -0.452", "H -1.777 -0.143 1.685", "H 1.055 -0.468 1.269", "H -1.957 3.220 0.101", "H -1.104 -1.450 0.277", "H 0.039 -5.024 0.254", "H 1.920 0.738 0.649", "H 1.155 -0.277 -1.776", "H 1.708 -2.147 -1.354", "H 2.644 -0.300 -1.410", "H 4.147 0.534 0.392"], "saddle 5": ["C -0.878 1.984 2.775", "N -1.642 0.732 2.473", "Si -1.586 0.154 0.709", "F -2.275 -1.329 0.724", "F -3.076 0.816 0.358", "F -0.096 -0.613 1.002", "O -1.332 -0.962 -1.987", "O 0.533 0.911 -2.233", "P 0.404 1.812 -1.039", "O 0.298 3.287 -1.232", "O 1.699 1.477 -0.121", "O -0.852 1.346 -0.181", "O 1.542 -2.329 -0.149", "O 3.333 -0.642 -0.788", "O 0.151 -3.167 -2.067", "H 0.173 1.834 2.505", "H -0.964 2.205 3.845", "H -1.298 2.806 2.186", "H -1.288 -0.018 3.081", "H -2.103 -0.793 -2.548", "H -2.620 0.870 2.756", "H -0.667 -0.255 -2.212", "H 1.024 -2.706 -0.982", "H 1.804 2.047 0.659", "H 0.899 -1.742 0.325", "H 2.300 -1.698 -0.469", "H 3.525 -0.602 -1.738", "H 2.843 0.188 -0.584", "H 0.625 -3.222 -2.912", "H -0.474 -2.392 -2.154"], "saddle 6": ["C -2.274 0.105 -2.403", "N -1.887 1.220 -1.501", "Si -0.034 1.679 -1.282", "F -0.599 3.086 -0.643", "F 0.185 1.988 -2.863", "F 1.511 2.116 -0.788", "O 2.458 0.924 1.747", "O -0.837 -1.760 0.514", "P 0.077 -1.984 1.771", "O -0.671 -3.067 2.635", "O 0.296 -0.748 2.569", "O 1.398 -2.687 1.300", "O -1.206 1.308 1.416", "O 0.263 0.070 -0.968", "O 2.703 -0.969 -0.151", "H -1.831 0.269 -3.393", "H -1.909 -0.842 -1.992", "H -3.368 0.068 -2.493", "H -2.235 1.037 -0.551", "H 2.866 -0.267 0.533", "H 2.079 1.557 1.112", "H -0.499 -1.032 -0.106", "H -0.844 -3.922 2.201", "H 1.688 0.423 2.094", "H -0.996 2.157 1.831", "H -0.683 0.643 1.912", "H 1.199 -0.192 -0.810", "H -2.380 2.068 -1.798", "H 1.984 -2.106 0.706", "H 3.545 -1.141 -0.601"]}, "run_times": ["search by a learned potential (OrbMol-v2) plus a model of solvation (30 atoms): 682 s on 32 vCPUs (AMD EPYC).", "convergence of saddles, with the descents to their ends, by B3LYP-D4 in C-PCM water, in PySCF, 9 runs (30 atoms): 495 to 1,393 s each on 16 vCPUs (AMD EPYC, Intel Xeon).", "relaxation of the lowest candidates by B3LYP-D4 in C-PCM water, in PySCF, 8 runs (30 atoms): 184 to 1,194 s each on 16 vCPUs (AMD EPYC, Intel Xeon).", "vibrations by B3LYP-D4 in C-PCM water, in PySCF, 15 runs (30 atoms): 686 to 1,735 s each on 32 vCPUs (AMD EPYC, Intel Xeon).", "def2-TZVPD single points in PySCF, in four functionals in SMD water, and in ωB97M-V also in C-PCM and a vacuum, 17 runs (30 atoms): 750 to 1,668 s each on 8 vCPUs (AMD EPYC, Intel Xeon).", "search by a learned potential (OrbMol-v2) plus a model of solvation, 4 runs (3 to 10 atoms): 10 to 240 s each on 4 vCPUs (AMD EPYC).", "relaxation of the lowest candidates by B3LYP-D4 in C-PCM water, in PySCF, 4 runs (3 to 10 atoms): 12 to 102 s each on 4 vCPUs (AMD EPYC).", "vibrations by B3LYP-D4 in C-PCM water, in PySCF, 4 runs (3 to 10 atoms): 7 to 120 s each on 4 vCPUs (AMD EPYC).", "search by a learned potential (OrbMol-v2) plus a model of solvation, 2 runs (20 atoms): 369 to 636 s each on 16 vCPUs (AMD EPYC, Intel Xeon).", "relaxation of the lowest candidates by B3LYP-D4 in C-PCM water, in PySCF, 2 runs (20 atoms): 146 to 182 s each on 8 vCPUs (AMD EPYC).", "vibrations by B3LYP-D4 in C-PCM water, in PySCF, 2 runs (20 atoms): 343 to 352 s each on 16 vCPUs (AMD EPYC, Intel Xeon).", "def2-TZVPD single points in PySCF, in four functionals in SMD water, and in ωB97M-V also in C-PCM and a vacuum, 6 runs (3 to 20 atoms): 18 to 464 s each on 4 vCPUs (AMD EPYC, Intel Xeon)."]}